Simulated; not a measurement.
{"formula": "Na2P2S6", "space_group": "P2_1/m", "property": "band gap under pressure", "method": {"name": "r²SCAN, from cells of slightly less and more volume with the shape and atoms relaxed, at 0 K", "program": "dft", "known_error": "In our tests of r²SCAN on nine mostly stiff crystals without moments, the gap's dE/d ln V was on average 1.0 eV from the measured one and its dE/dP 7 meV per GPa, though a soft crystal's error per GPa can be many times that."}, "notes": ["The remaining notes are on the crystal's structure and ground state.", "The gap in r²SCAN is typically 20 to 30% too narrow, by our tests."], "caution": "Some of these results are doubtful; see the notes after them.", "structure": {"cell": {"a": 6.742, "b": 7.89, "c": 9.062, "beta": 91.44}, "sites": [["Na", "4f", 0.1949, 0.0155, 0.3011], ["P", "2e", 0.7155, 0.25, 0.3754], ["P", "2e", 0.8344, 0.25, 0.0688], ["S", "2e", 0.1277, 0.25, 0.0571], ["S", "2e", 0.4578, 0.25, 0.4754], ["S", "2e", 0.6695, 0.25, 0.8871], ["S", "2e", 0.9554, 0.25, 0.5095], ["S", "4f", 0.2639, 0.5529, 0.7836]], "relaxed_in": "r²SCAN", "starting_structure": "a calculated one from the Materials Project"}, "values": {"gap_slope_with_pressure_meV_per_GPa": -49.7, "gap_slope_with_log_volume_eV": 0.64, "least_direct_gap_slope_with_log_volume_eV": null, "hydrostatic_bulk_modulus_GPa": 12.8}, "ground_state": {"method": "r²SCAN", "program": "dft", "energy_above_hull_meV_per_atom": 0, "band_gap_eV": 2.39, "magnetic_order": "none"}, "notes_on_the_results": {"notes": ["With 2% less and more volume (steps of 0.02 in ln V), and the shape and atoms relaxed, the pressure changes by +0.28 and −0.24 GPa, which is a bulk modulus of 12.8 GPa. Each 1% of volume changes a by 0.35%, b by 0.43% and c by 0.23%, and the angles too.", "The r²SCAN gap changes by −14 meV when squeezed and by +11 meV when stretched, so dE/d ln V is 0.64 eV and dE/dP is −49.7 meV per GPa.", "The least direct gap changes by −27 meV when squeezed and by +5 meV when stretched. Those make no single slope. The squeezed side alone gives a dE/d ln V of 1.37 eV and the stretched side 0.27, and neither counts as a result.", "A slope of under 1 eV in the volume is within the method's error, so even its sign is unsure."]}, "run_times": {"this_property": ["r²SCAN relaxation in a fixed cell, 7 runs (20 atoms, 80 k-points): from 18 s (3 steps) to 46 s (6 steps) on 16 vCPUs (AMD EPYC), summing to 3.4 min.", "r²SCAN single point with band energies, 3 runs (20 atoms, 24 k-points): from 11 s to 18 s (both of those: bands at 57 k-points) on 16 vCPUs (AMD EPYC), summing to 40 s.", "Together these used 64 vCPU-minutes."]}}